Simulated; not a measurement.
{"formula": "Y6SnAs2Te3", "space_group": "C2/m", "property": "orbital make-up of the electronic states", "method": {"name": "r²SCAN+rVV10, with Löwdin's projections of the states", "program": "our DFT code", "known_error": "In our tests on 61 crystals, our DFT code and VASP agreed within 0.05 eV on a centre and 1 point on a share nine times in ten, but another choice of orbitals often changes a share by 10 to 60% of itself, and typically moves a centre by 0.1 eV, or by 0.3 for an early metal's d and 0.7 for a metal's p."}, "notes": ["Our DFT code projects the states on free atoms' orbitals, made orthogonal by Löwdin's method, and our own script averages over energy, so counts and shares are approximate.", "A shell's centre is the mean energy of the middle 80% of its filled states, over all its element's atoms, and its marks are the means around their 10% and 90% points. Its count includes its share of the bonds, so a formally empty shell has one too.", "Energies are from the Fermi level, and states are counted down to −17 eV. A shell may have gaps between its marks, so its centre is a mean and needn't be a level. Weight in a distant band can pull a mark far out, and the centre too.", "Densities of states are of both spins, and are converged to about 5%, except beside narrow peaks and in dips. Those at the Fermi level are averaged over about 0.1 eV, so beside a steep edge they take in its tail.", "The rest of the states lies in shells that aren't named, such as most elements' outer s, or in no orbital, as between the atoms. Most metals' empty p shells aren't projected on, so their neighbours' counts and shares take in part of that weight.", "The d shell of Y is wide enough to take in part of the neighbours' states, so its weight in the filled states and at the Fermi level can be too high.", "These states are calculated without spin–orbit coupling, which would split Sn 5p and Te 5p."], "structure": {"cell": {"a": 18.711, "b": 4.25, "c": 8.617, "beta": 104.13}, "sites": [["Y", "4i", 0.1649, 0, 0.1052], ["Y", "4i", 0.1741, 0, 0.5675], ["Y", "4i", 0.4919, 0, 0.7539], ["Sn", "2a", 0, 0, 0], ["As", "4i", 0.3319, 0, 0.6635], ["Te", "2c", 0, 0, 0.5], ["Te", "4i", 0.3343, 0, 0.1675]], "relaxed_in": "r²SCAN+rVV10", "starting_structure": "a calculated one from the Alexandria database"}, "values": {"filled_shells": {"Y 4d": {"electrons_per_atom": 2.0, "centre_eV": null, "lower_mark_eV": null, "upper_mark_eV": -0.6}, "Sn 5s": {"electrons_per_atom": 1.3, "centre_eV": -7.56, "lower_mark_eV": -7.9, "upper_mark_eV": -6.0}, "Sn 5p": {"electrons_per_atom": 3.2, "centre_eV": -1.83, "lower_mark_eV": -3.8, "upper_mark_eV": -1.0}, "As 4s": {"electrons_per_atom": 1.5, "centre_eV": -11.36, "lower_mark_eV": -11.5, "upper_mark_eV": -11.1}, "As 4p": {"electrons_per_atom": 4.0, "centre_eV": -3.29, "lower_mark_eV": -4.6, "upper_mark_eV": -2.5}, "Te 5s": {"electrons_per_atom": 1.6, "centre_eV": -12.47, "lower_mark_eV": -12.8, "upper_mark_eV": -11.9}, "Te 5p": {"electrons_per_atom": 4.6, "centre_eV": -4.11, "lower_mark_eV": -5.3, "upper_mark_eV": -2.8}}, "states_at_the_fermi_level_per_eV_per_atom": 0.34, "mean_states_per_eV_per_atom_in_ranges_from_the_fermi_level": {"−1.5 to 0 eV": 0.22, "−0.3 to 0 eV": 0.29, "0 to 0.3 eV": 0.34, "0 to 1.5 eV": 0.51}, "shares_at_the_fermi_level_percent": {"Y 4d": 82, "Te 5p": 6, "Sn 5p": 4, "As 4p": 3, "the rest": 5}, "states_at_the_fermi_level_per_eV_per_atom_of_its_element": {"Y 4d": 0.55, "Sn 5s": 0.004, "Sn 5p": 0.16, "As 4s": 0.003, "As 4p": 0.056, "Te 5s": 0.003, "Te 5p": 0.078}}, "ground_state": {"method": "r²SCAN+rVV10", "program": "our DFT code", "energy_above_hull_meV_per_atom": 16, "magnetic_order": "none"}, "notes_on_the_results": {"notes": ["Part of Y 4d lies far down, among the s bands, which pull its lower mark down to −8.6 eV, and can pull its centre too, which comes out at −3.18 eV, so neither is given as a value.", "Within 1.5 eV of the Fermi level the density of states, per eV and atom and averaged over about 0.1 eV, is highest (0.84) at the upper end of that range. Within 1.5 eV of the Fermi level it is lowest (0.12) at −0.70 eV."]}, "run_times": {"this_property": ["Our DFT code, r²SCAN+rVV10 single point with density of states (12 atoms, 405 k-points, 2,048-point k-mesh for the density of states): 2.2 min on 16 vCPUs (AMD EPYC)."]}}